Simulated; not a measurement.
{"material": "amorphous SiO₂/largely crystalline HfO₂ with an oxide layer of 50% Ce and 50% Sn", "family": "dipole layers between amorphous silica and largely crystalline hafnia", "design": {"dopant": "Sn", "codopant": "Ce", "share": 50}, "added_cations_1e14_per_cm2": {"Ce": 3.63, "Sn": 3.63}, "method": "Learned potentials made this structure. NEP89 quenched the two films, and PET-MAD relaxed them, and then, with every mass set to 25 u, melted the middle of the stack at 5000 K, held it at 3200 K for 4.5 ps, cooled it to 1400 K in 9 ps and then to 100 K, and relaxed it. r²SCAN in our DFT code at 500 eV (PAW, Γ point, dipole correction) then relaxed it for up to 12 steps, towards 0.12 eV/Å. Atoms tagged 0 stayed where the potentials put them, and those tagged 2 moved as one body. The undoped stacks' and crystalline oxides' values were calculated beforehand in our DFT code, with the same PAW files. A threshold shift is the vacuum step of a blank, which is the same stack with a layer of HfO₂, less this stack's.", "check_against_measurements": {"summary": "This method missed its check against measured shifts twice. At first, against the stack with no layer, only three of La, Al, Y, Mg and Sc had the right sign, where four were asked. The blank was brought in after that, and Ti, Ta, Sr and three lanthanides were tried, the last with Y standing in for them in the melt. Differences between layers were then 0.32 V off (root mean square), where 0.25 was allowed and predicting no change gives 0.44. Against the blank, ten of the 11 shifts were too negative, and two of the three measured as positive weren't reproduced. The most negative shift was about twice the largest reported for it, and for the four new elements with negative measured shifts, differences were no better than predicting none. So the check supports a large change's direction, and not its size. Most measured doses are unknown, and two values are inferred from abstracts. The other elements, and the gap, thickness and energy, are unchecked.", "properties": {"threshold shift": {"bar": "missed, with differences between layers 0.32 V off, where 0.25 was allowed and predicting no change gives 0.44, and two of three measured positive shifts not reproduced", "least_change_taken_as_resolved": "0.75 V"}}}, "limits": "There is no silicon channel, gate metal or fixed charge, and the layer was put at the interface by hand. The potentials have no explicit long-range electrostatics. PET-MAD's energies favour large dipoles more than r²SCAN's do, so it probably exaggerates differences between layers. The slab's free faces can set its gap. The melt's height is fixed by an assumed volume for each oxide, which the added thickness mostly repeats.", "zero_of_the_shifts": "The blank only adds HfO₂ to HfO₂, which should shift nothing, yet its vacuum step lies 0.26 ± 0.05 V from that of the stack with no layer, for an unknown cause. So the zero of these shifts is unsure by about that much, and those from the blank were mostly more negative than the measured ones.", "cells": 119, "threshold_shift_V": {"mean": -0.331, "standard_error": 0.055}, "added_thickness_angstrom": {"mean": 2.944, "standard_error": 0.023}, "slab_gap_r2SCAN_plus_HSE06_opening_eV": {"mean": 2.601, "standard_error": 0.047}, "energy_per_cation_from_crystalline_oxide_eV": {"mean": 0.678, "standard_error": 0.032}, "single_cells_shifts_V": [0.06, -0.7, -0.34, 0.32, -1.78, 0.93, 0.18, -0.65, -1.41, 0.08, -0.37, 0.31, -0.86, -0.29, -0.37, -1.59, -0.94, -0.41, -0.94, -0.51, 0.24, 0.75, -0.36, -0.44, -0.3, 0.22, -0.89, -0.31, -0.94, -1.18, -0.86, -0.11, -0.84, -0.58, -1.57, 0.34, -0.57, -0.73, 0.41, -0.35, 0.09, -0.59, 0.31, -0.52, 0.46, -0.07, 0.04, -0.33, -0.46, 0.32, -0.35, -0.09, -0.7, -0.39, -0.16, -0.97, 0.04, -0.13, 0.81, -0.79, -0.62, -0.13, -1.25, -0.17, -1.1, -0.43, 0.21, -0.02, 0.35, 0.05, 0.42, -0.93, -1.14, -0.58, -0.79, -1.09, -0.95, -1.37, -0.47, -1.44, -0.38, 0.31, -0.25, -0.43, -0.41, -0.8, 0.76, -0.1, -0.58, -0.06, -0.23, -1.02, 0.26, -0.39, -0.82, 1.65, -1.33, 0.36, -0.15, 0.58, -0.67, 0.73, -0.38, -0.15, -1.18, -0.76, -0.19, -0.71, -0.15, -0.13, 0.08, -0.56, 0.01, 1.07, 0.19, -0.91, -0.71, 0.34, -0.01], "report": "Means over 119 cells, each ± its standard error. Learned potentials melted, quenched and relaxed them, and r²SCAN relaxed their middles further.\nLeft out: 8 because the gap was under 0.2 eV; 1 because an atom of the melt reached an outer face.\nThreshold shift from the blank: −0.33 ± 0.06 V. Single cells scatter by 0.61 V, with quartiles of −0.74, −0.36 and +0.06 V.\nThat is a dipole of −0.12 ± 0.02 D for each added cation, counted positive where the hafnia's side is positive.\nFrom the stack with no layer, the shift would be −0.07 ± 0.06 V. The check against measurements didn't settle which zero is better.\nFormal ionic charges on the same atoms, with no electronic screening, would give −2.38 ± 0.48 V from the blank.\nIn 4 of the cells, HSE06 at fixed atoms moves the shift by −0.02 ± 0.03 V. That isn't included.\nNo measured shift was compared for Ce.\nNo measured shift was compared for Sn.\nCe: effective coordination number 4.8, with Ce–O bonds of 2.22 Å. Of its oxygens, 36% also bind Si and 54% Hf. Its depths have a standard deviation of 2.2 Å.\nSn: effective coordination number 5.0, with Sn–O bonds of 2.03 Å. Of its oxygens, 35% also bind Si and 54% Hf. Its depths have a standard deviation of 2.1 Å.\nAgainst the stack with no layer, Si–O–Si bridges change by −2.7 ± 0.2 a cell, and oxygens on just one Si by +5.7 ± 0.4. Against the blank, whose HfO₂ itself opens about two bridges, they change by −0.7 ± 0.2 and +1.6 ± 0.4.\nCells with an O–O bond: 6.\nThickness added to the stack with no layer: +2.94 ± 0.02 Å. The melt was held 2.89 Å taller, by an assumed 39.8 Å³ for each added cation with its oxygen, so this thickness mostly repeats an input.\nGap of the whole slab: 2.60 ± 0.05 eV, against 5.10 in the blank. It is r²SCAN's mean of 1.19 eV, plus the 1.41 eV that HSE06 adds in 4 of the cells.\nIn r²SCAN the highest filled state lies 93% on O, with 43% in the two unmelted outer layers. In r²SCAN the lowest empty state lies 96% on Ce, with 0% in the two unmelted outer layers. A state's shares are as our DFT code divides it among the atoms, and another division would give other shares.\nEnergy to take in a cation from CeO₂ (space group 225, relaxed in r²SCAN in VASP) and SnO₂ (space group 136, relaxed in r²SCAN in VASP): +0.68 ± 0.03 eV. It includes what the fast quench leaves in the glass.\nr²SCAN's root mean square force on the melted atoms was 0.26 eV/Å before it relaxed them. The largest force left in a cell has a median of 0.10 eV/Å, and is at most 6.45.", "run_times": ["melt and quench of 2 cells with the learned potential PET-MAD, 64 runs (168 atoms): 2,200 to 5,643 s each on 4 vCPUs (AMD EPYC, Intel Xeon).", "r²SCAN relaxation in our DFT code, 127 runs (168 atoms): 482 to 7,716 s each on 16 vCPUs (AMD EPYC, Intel Xeon).", "HSE06 single point in our DFT code, 4 runs (168 atoms): 494 to 1,278 s each on 16 vCPUs (AMD EPYC, Intel Xeon)."]}